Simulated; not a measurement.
{"formula": "CoSn3", "space_group": "I4_1/acd", "property": "lattice thermal conductivity", "of": {"temperature_K": 300}, "method": {"name": "the phonons' Boltzmann equation by relaxation times, with three-phonon and isotope scattering but none by electrons or spins, and wave-like tunnelling between branches, on forces from r²SCAN", "program": "The DFT code and phono3py 4.13, with our own scripts for the force constants", "known_error": "In our tests near 300 K, some in PBEsol, crystals that were too anharmonic for this method or had imaginary modes came out at 0.3 to 4 times the measured value."}, "notes": ["The forces are those of the antiferromagnetic state that was calculated, at 0 K. Heat that the spins carry is left out, and so is their scattering of phonons. That scattering would lower the lattice's part, above all where the spins are disordered. In r²SCAN the crystal has no gap, or one of under 0.1 eV. Heat that electrons carry, which is most of a good metal's, is left out, and so is their scattering of phonons. In our test, InAs, InSb and black phosphorus, whose calculated gaps are under 0.1 eV, came within 13% of their measured conductivities. Cu, TiC and θ-TaN came within 15% of the lattice's part in published calculations that have that scattering, but W was 4 times as high. Al was about 2 to 3.5 times as high as published even without it. TiN, HfN, TaC and NbC, which were checked for their high values, were 4 to 9 times as high as published lattice parts.", "An element's sites are numbered in the order in which the structure lists them.", "The supercells' electrons are smeared by 0.2 eV, which weakens any anomaly that comes from the Fermi surface.", "Wavevectors q are in the reciprocal axes of the conventional cell.", "The values leave out spin–orbit coupling.", "The remaining notes are on the crystal's structure and ground state.", "r²SCAN puts the magnetic metals Cr, Fe and Co too low in energy beside many of their compounds, so one that has been made can seem unstable, most of all where that element is among its competing phases. r²SCAN puts grey tin, the reference for Sn, about 0.1 eV per atom too far below white tin, the metal (against the real difference in Mehl et al., arXiv:2010.07168). So a metal's formation energy can be about 0.1 eV too high for each Sn atom, as our fit to measured intermetallics also finds, with a wide scatter. That changes its energy above the hull only where elemental Sn is a competing phase.", "r²SCAN can give a metal moments that are too large, or that the real one lacks, and can choose the wrong order."], "caution": "Some of these results are doubtful; see the notes after them.", "structure": {"origin_choice": 2, "cell": {"a": 6.268, "c": 34.27}, "sites": [["Co", "16d", 0, 0.25, 0.3355], ["Sn", "16f", 0.162, 0.412, 0.125], ["Sn", "32g", 0.199, 0.0522, 0.0424]], "relaxed_in": "r²SCAN", "starting_structure": "a calculated one from the Materials Project"}, "values": {"conductivity_W_per_m_K": null}, "ground_state": {"method": "r²SCAN", "program": "dft", "energy_above_hull_meV_per_atom": 91, "magnetic_order": "antiferromagnetic"}, "notes_on_the_results": {"notes": ["The conductivity isn't settled, since the fitted force constants give imaginary phonons, among them one of 12i cm⁻¹ at Γ, moving the atoms mostly perpendicular to c, with 100% of its kinetic energy on Sn (100% on Sn2), so the crystal may be unstable at 0 K in this method, though the error from the fit or the k-points can be as large in a soft mode.", "With the imaginary modes simply left out, phono3py gives 1.7 W/(m K) at 300 K, as a mean over directions, with principal values from 1.6 to 1.8. That is by relaxation times and tunnelling, and without four-phonon scattering. It may be far off, and counts as no value. In our test in DFT, five real crystals with modes of up to 110i cm⁻¹ came out at 0.3 to 1.9 times their measured conductivities.", "Its harmonic spectrum, by frozen waves, leaves it unsettled whether any mode is imaginary. The lowest came out at 9i cm⁻¹ at the zone-boundary point q = (0, 0, 1)."]}, "run_times": {"this_property": ["Drawing of randomly displaced supercells: 3 s on 4 vCPUs (AMD EPYC).", "r²SCAN single point, 28 runs (spin-polarised): from 3.6 min (96 atoms, 16 k-points) to 14 min (96 atoms, 24 k-points) on 16 vCPUs, summing to 3.1 h.", "r²SCAN single point, 22 runs (spin-polarised): from 4.0 min (128 atoms, 12 k-points) to 22 min (160 atoms, 24 k-points) on 32 vCPUs, summing to 2.5 h.", "phono3py, harmonic phonons, after a fit of force constants to given forces (32 atoms, 150 q-points): 93 s on 16 vCPUs (Intel Xeon).", "phono3py, phonon Boltzmann transport by relaxation times with three-phonon scattering, after a fit of force constants to given forces (32 atoms, 150 q-points): 2.6 min on 16 vCPUs (Intel Xeon).", "Together these used 132 vCPU-hours."]}}